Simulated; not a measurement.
{"formula": "HfTi3Bi2As2", "space_group": "P3m1", "property": "Bader charges", "method": {"name": "r²SCAN, with Bader's analysis of the density", "program": "our DFT code", "known_error": "In our tests on over 100 crystals, our DFT code's and VASP's mean charges of an element differed by 0.01 e in the median, and by about 0.3 e at most, in perchlorates, where our DFT code's match a calculation with all the electrons."}, "notes": ["Sites are numbered by element in the order of the structure's list, and are given only where an element's atoms differ by 0.05 e or more.", "A Bader charge is not an oxidation state: in a salt it's usually smaller, and in an alloy it also counts how the atoms share the space.", "Our own script averages the atoms' charges, and gives any maximum of the density on a bond between two like atoms of a non-metal or metalloid to those atoms.", "Electrons between the atoms, as in an electride, count as an atom's unless the density has a maximum there.", "The values leave out spin–orbit coupling."], "structure": {"cell": {"a": 3.824, "c": 12.978}, "sites": [["Hf", "1a", 0, 0, 0], ["Ti", "1a", 0, 0, 0.3005], ["Ti", "1b", "1/3", "2/3", 0.4983], ["Ti", "1b", "1/3", "2/3", 0.7901], ["Bi", "1a", 0, 0, 0.6442], ["Bi", "1b", "1/3", "2/3", 0.1562], ["As", "1c", "2/3", "1/3", 0.3994], ["As", "1c", "2/3", "1/3", 0.888]], "relaxed_in": "r²SCAN", "starting_structure": "a calculated one from the Open Quantum Materials Database"}, "values": {"mean_charges_e": {"Hf": 1.56, "Ti": 1.35, "Bi": -1.07, "As": -1.73}, "charges_of_unlike_sites_e": {"Bi1": -1.02, "Bi2": -1.12, "As1": -1.68, "As2": -1.77}, "mean_basin_volumes_Å3": {"Hf": 15.2, "Ti": 11.4, "Bi": 32.1, "As": 25.4}}, "ground_state": {"method": "r²SCAN", "program": "our DFT code", "energy_above_hull_meV_per_atom": 36, "magnetic_order": "none"}, "run_times": {"this_property": ["Our DFT code, r²SCAN single point with Bader charges (8 atoms, 676 k-points): 41 s on 4 vCPUs (AMD EPYC)."]}}